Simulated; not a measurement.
{"material": "amorphous Ga₀.₇Si₀.₃O₁.₆₅ on 4H-SiC", "family": "amorphous insulators on GaN and silicon carbide", "design": {"channel": "4H-SiC", "host": "Ga", "guest": "Si", "share": 0.3, "nitrogen": 0}, "what": "one cell of amorphous Ga₀.₇Si₀.₃O₁.₆₅", "formula": "Ga32O76Si14", "method": "Quenched from the melt with the learned potential PET-MAD, which also gave the vibrations, and relaxed with its cell in r²SCAN (our DFT code). The gap with vibrations is from one snapshot, so its difference from the gap at rest is noisy. A gap is at Γ. It passes over one filled level for every 20 anions, and up to as many empty ones that are spread over fewer than ten atoms. The optical permittivity is from r²SCAN in VASP.", "check_against_measurements": {"summary": "Barriers for holes were compared with 18 photoemission values from three groups, mostly of simple oxides on GaN. A change of insulator within one group's values was 0.63 eV off, against 1.03 eV for predicting no change, but among the metal oxides alone it was hardly better than predicting no change. Barriers for electrons failed the same check (1.6 eV off, no better than no change), and oxynitrides, the interface's own dipole and the other properties are unchecked.", "properties": {"barrier for holes": {"bar": "missed, with an error in a change of 0.63 eV, where 0.5 was allowed and predicting no change gives 1.03", "least_change_taken_as_resolved": "0.65 eV"}}, "failed": {"barrier for electrons": "an error in a change of 1.63 eV, against a bar of 0.50 and 1.60 for predicting no change"}}, "known_limit": "Against 12 measured cases on GaN and SiC, ten of this method's conduction edges were within about 0.8 eV, as often high as low. MgO's was about 3 eV too low, and that of an oxide of Al and Ti 1.5 eV too high. So a change in the barrier for electrons between insulators was no better than predicting none.", "caveats": ["By our own rule, a cell is partly crystallised if its cations' strongest Bragg peak is over half a perfect crystal's. Glassy ones have 0.15 to 0.4 of it, and some lie between.", "The hybrid's gaps of these glasses can miss those of real films by about 2 eV either way. Silica's is 9.9 eV against a measured 8.9 (Afanas'ev and Stesmans, 2000), and MgO's barriers on GaN are 2.3 eV for holes and 0.1 for electrons, against a measured 1.2 and 2.8 (Supardan and colleagues, 2019)."], "quench_ps": 14.4, "partly_crystallised": false, "density_g_cm3": 3.712, "optical_permittivity_zz": 2.72, "gap_ev": {"r2scan": 3.21, "hse06": 4.383, "dielectric_dependent_pbe0": 6.329, "dielectric_dependent_pbe0_with_vibrations": 6.211}, "cations": {"Ga": {"anions_around": 4.219, "median_bond_angstrom": 1.869}, "Si": {"anions_around": 4.0, "median_bond_angstrom": 1.619}}, "largest_force_left_ev_angstrom": 0.019, "structure_from_learned_potential": {"lattice_angstrom": [[11.997, 0.0, 0.0], [0.0, 11.997, 0.0], [0.0, 0.0, 11.997]], "sites_fractional": [["Ga", 0.1511, 0.9737, 0.9352], ["O", 0.8373, 0.5585, 0.4792], ["O", 0.7942, 0.3619, 0.8395], ["O", 0.6469, 0.6166, 0.3952], ["Si", 0.4887, 0.48, 0.9267], ["Ga", 0.4548, 0.915, 0.5124], ["O", 0.1354, 0.8225, 0.9649], ["Si", 0.9189, 0.5984, 0.3634], ["Ga", 0.1009, 0.4763, 0.0184], ["Ga", 0.9958, 0.082, 0.7304], ["Si", 0.6997, 0.8888, 0.2065], ["O", 0.1582, 0.0324, 0.2744], ["O", 0.4279, 0.0485, 0.4472], ["O", 0.0167, 0.0838, 0.4414], ["O", 0.0545, 0.0398, 0.0317], ["Ga", 0.6486, 0.0818, 0.9277], ["Ga", 0.084, 0.4517, 0.5048], ["O", 0.3696, 0.4487, 0.8701], ["Ga", 0.5327, 0.5322, 0.678], ["Si", 0.3237, 0.8486, 0.7552], ["O", 0.7401, 0.8261, 0.0945], ["Si", 0.765, 0.6829, 0.8288], ["O", 0.3432, 0.8546, 0.2361], ["O", 0.4554, 0.6704, 0.2274], ["O", 0.245, 0.1664, 0.4458], ["O", 0.5755, 0.9075, 0.5989], ["O", 0.8485, 0.9357, 0.4801], ["O", 0.6644, 0.1937, 0.0359], ["O", 0.0208, 0.951, 0.8003], ["O", 0.6678, 0.7241, 0.7529], ["O", 0.8831, 0.3448, 0.2844], ["O", 0.6515, 0.5016, 0.5902], ["O", 0.4605, 0.5664, 0.0228], ["Ga", 0.8969, 0.6262, 0.6144], ["O", 0.8464, 0.7917, 0.8651], ["O", 0.9458, 0.5041, 0.9979], ["O", 0.3391, 0.8507, 0.6209], ["O", 0.2557, 0.4993, 0.1789], ["O", 0.8594, 0.5788, 0.2468], ["Ga", 0.3667, 0.4182, 0.4874], ["Si", 0.4553, 0.8019, 0.1821], ["O", 0.6889, 0.2615, 0.2411], ["O", 0.6431, 0.9279, 0.8969], ["Si", 0.1641, 0.7125, 0.8984], ["Ga", 0.505, 0.6528, 0.3725], ["Ga", 0.2691, 0.9683, 0.1816], ["O", 0.2696, 0.7352, 0.8089], ["Ga", 0.358, 0.6926, 0.5478], ["Ga", 0.2494, 0.1035, 0.7313], ["Si", 0.7706, 0.2977, 0.3465], ["O", 0.787, 0.1948, 0.4289], ["O", 0.492, 0.0558, 0.9704], ["O", 0.7211, 0.0213, 0.2012], ["O", 0.9452, 0.1808, 0.838], ["Ga", 0.1444, 0.6184, 0.6797], ["O", 0.8692, 0.127, 0.6467], ["O", 0.1197, 0.1122, 0.6467], ["Ga", 0.86, 0.0839, 0.4961], ["Ga", 0.3723, 0.1177, 0.0424], ["O", 0.5673, 0.8612, 0.2308], ["O", 0.0397, 0.4255, 0.1601], ["O", 0.7072, 0.4012, 0.4037], ["O", 0.4379, 0.7761, 0.4417], ["Ga", 0.8797, 0.4699, 0.1425], ["Ga", 0.2403, 0.1712, 0.2892], ["O", 0.9784, 0.9097, 0.306], ["Ga", 0.7638, 0.154, 0.1473], ["Ga", 0.4034, 0.5313, 0.1586], ["O", 0.1378, 0.2792, 0.2665], ["O", 0.8099, 0.0377, 0.9672], ["O", 0.3992, 0.4364, 0.649], ["O", 0.2009, 0.4898, 0.7326], ["Si", 0.2227, 0.2612, 0.906], ["O", 0.8441, 0.5917, 0.7575], ["Si", 0.3104, 0.4204, 0.7541], ["O", 0.4508, 0.8549, 0.8064], ["Ga", 0.9915, 0.2663, 0.2018], ["Ga", 0.1062, 0.1893, 0.5141], ["O", 0.5026, 0.4374, 0.2279], ["Si", 0.6997, 0.5187, 0.4676], ["O", 0.9541, 0.1207, 0.2418], ["O", 0.2142, 0.6604, 0.5564], ["O", 0.4165, 0.5586, 0.4571], ["Ga", 0.8406, 0.4974, 0.8917], ["O", 0.0249, 0.545, 0.6103], ["Ga", 0.4984, 0.9014, 0.9457], ["Ga", 0.9422, 0.1196, 0.9819], ["O", 0.7438, 0.6084, 0.9367], ["Ga", 0.8131, 0.2185, 0.7665], ["O", 0.1805, 0.1353, 0.8684], ["Ga", 0.7785, 0.8883, 0.9664], ["O", 0.9317, 0.7274, 0.4012], ["O", 0.7467, 0.4157, 0.0775], ["O", 0.1291, 0.3443, 0.9494], ["O", 0.891, 0.2295, 0.0799], ["Ga", 0.6857, 0.3149, 0.9406], ["O", 0.3228, 0.2487, 0.9943], ["O", 0.5517, 0.3728, 0.9902], ["Ga", 0.9676, 0.8148, 0.7634], ["O", 0.4241, 0.2779, 0.4735], ["O", 0.5688, 0.5053, 0.8213], ["O", 0.2693, 0.2914, 0.7773], ["O", 0.2203, 0.4263, 0.4306], ["Si", 0.3738, 0.1568, 0.506], ["O", 0.6733, 0.1908, 0.8196], ["O", 0.0684, 0.6961, 0.7955], ["O", 0.0352, 0.5252, 0.3726], ["Ga", 0.5547, 0.7988, 0.6959], ["O", 0.7664, 0.8327, 0.3091], ["O", 0.0322, 0.3145, 0.5329], ["Ga", 0.1582, 0.4422, 0.2779], ["O", 0.9155, 0.7726, 0.631], ["O", 0.4535, 0.8069, 0.0489], ["O", 0.2794, 0.9917, 0.0316], ["Si", 0.8784, 0.8517, 0.3795], ["O", 0.3603, 0.1311, 0.6368], ["Si", 0.0255, 0.0337, 0.3114], ["Ga", 0.6155, 0.3811, 0.1523], ["O", 0.2551, 0.9579, 0.7963], ["O", 0.4702, 0.6705, 0.6557], ["O", 0.3478, 0.1131, 0.2], ["O", 0.172, 0.6002, 0.9684]]}, "structure_after_r2scan": {"lattice_angstrom": [[12.297, 0.062, 0.514], [0.062, 11.593, 0.04], [0.514, 0.04, 12.074]], "sites_fractional": [["Ga", 0.1534, 0.9768, 0.9454], ["O", 0.8328, 0.5216, 0.4702], ["O", 0.7835, 0.3729, 0.836], ["O", 0.6517, 0.6151, 0.4079], ["Si", 0.4611, 0.4663, 0.9122], ["Ga", 0.4721, 0.9177, 0.5105], ["O", 0.131, 0.8221, 0.9739], ["Si", 0.9145, 0.5818, 0.3735], ["Ga", 0.083, 0.4751, 0.0157], ["Ga", 0.9989, 0.0824, 0.7379], ["Si", 0.7078, 0.8726, 0.2079], ["O", 0.1614, 0.0176, 0.2785], ["O", 0.4369, 0.0476, 0.4394], ["O", 0.0181, 0.0742, 0.45], ["O", 0.0712, 0.0647, 0.0459], ["Ga", 0.617, 0.1239, 0.9361], ["Ga", 0.0763, 0.4538, 0.5139], ["O", 0.3484, 0.4757, 0.8532], ["Ga", 0.5176, 0.5202, 0.6529], ["Si", 0.3314, 0.8497, 0.7615], ["O", 0.7508, 0.8155, 0.0905], ["Si", 0.7558, 0.7029, 0.8092], ["O", 0.3592, 0.8432, 0.2301], ["O", 0.4745, 0.6513, 0.2229], ["O", 0.2461, 0.1571, 0.4428], ["O", 0.5872, 0.903, 0.5909], ["O", 0.8336, 0.9325, 0.4853], ["O", 0.6652, 0.2078, 0.0476], ["O", 0.0201, 0.9642, 0.8331], ["O", 0.6377, 0.7636, 0.8106], ["O", 0.8835, 0.3476, 0.2868], ["O", 0.644, 0.4707, 0.5869], ["O", 0.4539, 0.5486, 0.0154], ["Ga", 0.9181, 0.6921, 0.5924], ["O", 0.8401, 0.8051, 0.8558], ["O", 0.9351, 0.507, 0.0144], ["O", 0.3546, 0.8541, 0.6271], ["O", 0.2771, 0.4913, 0.2047], ["O", 0.8765, 0.5918, 0.2523], ["Ga", 0.3548, 0.4233, 0.4783], ["Si", 0.4744, 0.7889, 0.1785], ["O", 0.7099, 0.2378, 0.2433], ["O", 0.6547, 0.9683, 0.9166], ["Si", 0.1663, 0.7099, 0.9051], ["Ga", 0.5195, 0.6534, 0.3678], ["Ga", 0.2779, 0.9549, 0.181], ["O", 0.2767, 0.7331, 0.8178], ["Ga", 0.3668, 0.6993, 0.5495], ["Ga", 0.2451, 0.1001, 0.7251], ["Si", 0.7717, 0.2865, 0.3472], ["O", 0.7953, 0.1964, 0.4427], ["O", 0.4766, 0.0691, 0.9573], ["O", 0.7178, 0.0096, 0.207], ["O", 0.9459, 0.1919, 0.8419], ["Ga", 0.1344, 0.6286, 0.6751], ["O", 0.8746, 0.1205, 0.6606], ["O", 0.1217, 0.1053, 0.6467], ["Ga", 0.8637, 0.0824, 0.5104], ["Ga", 0.3551, 0.1234, 0.0371], ["O", 0.5797, 0.8353, 0.2396], ["O", 0.0497, 0.424, 0.1635], ["O", 0.6908, 0.3902, 0.3889], ["O", 0.4496, 0.7801, 0.4379], ["Ga", 0.8812, 0.4653, 0.1641], ["Ga", 0.2368, 0.1648, 0.2894], ["O", 0.9818, 0.8942, 0.3179], ["Ga", 0.774, 0.1335, 0.1312], ["Ga", 0.4193, 0.5086, 0.1611], ["O", 0.1316, 0.2731, 0.2798], ["O", 0.8335, 0.0469, 0.9992], ["O", 0.3865, 0.4358, 0.639], ["O", 0.1833, 0.4876, 0.7198], ["Si", 0.2087, 0.2622, 0.9035], ["O", 0.7975, 0.6695, 0.6837], ["Si", 0.2943, 0.428, 0.7458], ["O", 0.4517, 0.8675, 0.8073], ["Ga", 0.9969, 0.2594, 0.2058], ["Ga", 0.1061, 0.1835, 0.5148], ["O", 0.5084, 0.3936, 0.2018], ["Si", 0.7001, 0.5027, 0.4654], ["O", 0.9603, 0.1119, 0.2544], ["O", 0.2259, 0.6707, 0.5618], ["O", 0.4262, 0.559, 0.4588], ["Ga", 0.8097, 0.4764, 0.9518], ["O", 0.017, 0.5702, 0.6045], ["Ga", 0.5157, 0.9055, 0.9353], ["Ga", 0.9615, 0.1329, 0.9852], ["O", 0.7484, 0.6004, 0.8968], ["Ga", 0.8187, 0.2221, 0.7792], ["O", 0.1739, 0.1346, 0.8639], ["Ga", 0.7798, 0.9045, 0.9707], ["O", 0.9108, 0.7164, 0.4336], ["O", 0.7479, 0.436, 0.095], ["O", 0.1079, 0.3437, 0.9382], ["O", 0.902, 0.2373, 0.0901], ["Ga", 0.6343, 0.3555, 0.8323], ["O", 0.2936, 0.2552, 0.9974], ["O", 0.5187, 0.3406, 0.9389], ["Ga", 0.9824, 0.8236, 0.7863], ["O", 0.4162, 0.2817, 0.4571], ["O", 0.5534, 0.489, 0.7992], ["O", 0.2699, 0.2942, 0.7791], ["O", 0.2135, 0.4283, 0.4378], ["Si", 0.3719, 0.1564, 0.4949], ["O", 0.6676, 0.1982, 0.8009], ["O", 0.0741, 0.6954, 0.8099], ["O", 0.0357, 0.5208, 0.3767], ["Ga", 0.5594, 0.7978, 0.6961], ["O", 0.7762, 0.8195, 0.3069], ["O", 0.0299, 0.3108, 0.5469], ["Ga", 0.1574, 0.4399, 0.28], ["O", 0.9913, 0.814, 0.6382], ["O", 0.4886, 0.8077, 0.0472], ["O", 0.2805, 0.9827, 0.0313], ["Si", 0.8702, 0.8475, 0.385], ["O", 0.3554, 0.1348, 0.627], ["Si", 0.0299, 0.0225, 0.3195], ["Ga", 0.6339, 0.336, 0.1448], ["O", 0.2518, 0.9563, 0.7976], ["O", 0.4776, 0.6708, 0.6528], ["O", 0.3445, 0.1089, 0.1934], ["O", 0.1696, 0.5945, 0.9764]]}, "run_times": ["r²SCAN and HSE06 on the channel's crystal in our DFT code (8 atoms): 8 s on 16 vCPUs (Intel Xeon).", "melt, quench and vibrations of the glass with PET-MAD, 6 runs (122 atoms): 1,129 to 1,487 s each on 4 vCPUs (Intel Xeon).", "r²SCAN relaxation of the glass in our DFT code, 6 runs (122 atoms): 143 to 1,063 s each on 16 vCPUs (AMD EPYC, Intel Xeon).", "levels of the glass in our DFT code, once with HSE06 and twice with dielectric-dependent PBE0, 6 runs (122 atoms): 358 to 1,308 s each on 16 vCPUs (AMD EPYC, Intel Xeon).", "melt and quench of the insulator on the channel with PET-MAD, 10 runs (294 atoms): 701 to 1,653 s each on 16 vCPUs (AMD EPYC, Intel Xeon).", "r²SCAN relaxation of the stack in our DFT code, 10 runs (390 atoms): 196 to 499 s each on 16 vCPUs (AMD EPYC, Intel Xeon)."]}